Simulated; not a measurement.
{"formula": "Mg2Ni2Ge", "space_group": "Immm", "property": "electric field gradients and quadrupole couplings", "method": {"name": "r²SCAN", "program": "our DFT code", "known_error": "In our tests on 74 crystals, 83 quadrupole couplings of various elements lay typically 10% from the measured ones, and within 25% four times in five, though small ones can be far off."}, "notes": ["The gradients are for atoms at rest. Vzz is the tensor's principal value of largest size. A coupling is the size of eQVzz/h, for the isotope's tabulated quadrupole moment Q (Stone, IAEA, INDC(NDS)-0833, 2021).", "The gradient at Ni is less sure than the known error says. In our repeats of gradients over 0.3 × 10²¹ V/m² that passed our other checks, our DFT code's and VASP's sizes differed by over a quarter at 17 of 48 sites of Ni and 12 of 44 of Ir, against 4% of all others."], "caution": "Some of these results are doubtful; see the notes after them.", "structure": {"cell": {"a": 3.848, "b": 4.989, "c": 7.867}, "sites": [["Mg", "4i", 0, 0, 0.3065], ["Ni", "4g", 0, 0.2569, 0], ["Ge", "2b", 0, 0.5, 0.5]], "relaxed_in": "r²SCAN", "starting_structure": "a calculated one from the Alexandria database"}, "values": {"sites": {"Mg": {"Vzz_1e21_V_per_m2": 1.09, "asymmetry": 0.61, "Vzz_axis": "along b", "isotope": "25Mg", "quadrupole_coupling_size_MHz": 5.24, "highest_NQR_line_MHz": 1.48}, "Ni": {"Vzz_1e21_V_per_m2": -4.2, "asymmetry": 0.39, "isotope": "61Ni", "quadrupole_coupling_size_MHz": 16.4, "highest_NQR_line_MHz": 8.42}, "Ge": {"Vzz_1e21_V_per_m2": 16.5, "asymmetry": 0.71, "isotope": "73Ge", "quadrupole_coupling_size_MHz": 78.3, "highest_NQR_line_MHz": 12.5}}}, "ground_state": {"method": "r²SCAN", "program": "our DFT code", "energy_above_hull_meV_per_atom": 57, "magnetic_order": "none"}, "notes_on_the_results": {"notes": ["At Ni and Ge, a coarser mesh of k-points may change the gradient by up to a quarter, or by 0.04 × 10²¹ V/m² where it is small."]}, "run_times": {"this_property": ["Our DFT code, r²SCAN single point with electric field gradients (5 atoms, 6,272 k-points): 17 s on 16 vCPUs (AMD EPYC).", "Our DFT code, r²SCAN single point with electric field gradients (5 atoms, 2,560 k-points): 26 s on 4 vCPUs (AMD EPYC).", "Together these used 6.3 vCPU-minutes."]}}